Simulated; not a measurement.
{"formula": "K2SrCaF6", "space_group": "P2_1/c", "property": "orbital make-up of the electronic states", "method": {"name": "r²SCAN, with Löwdin's projections of the states", "program": "our DFT code", "known_error": "In our tests on 61 crystals, our DFT code and VASP agreed within 0.05 eV on a centre and 1 point on a share nine times in ten, but another choice of orbitals often changes a share by 10 to 60% of itself, and typically moves a centre by 0.1 eV, or by 0.3 for an early metal's d and 0.7 for a metal's p."}, "notes": ["Our DFT code projects the states on free atoms' orbitals, made orthogonal by Löwdin's method, and our own script averages over energy, so counts and shares are approximate.", "A shell's centre is the mean energy of the middle 80% of its filled states, over all its element's atoms, and its marks are the means around their 10% and 90% points. Its count includes its share of the bonds, so a formally empty shell has one too.", "What a shell has below the lowest energy that is counted, as in the 2s bands of N, O and F, is left out, so its count can be short.", "Energies are from the valence-band top, and states are counted down to −12 eV, or −17 for K 3p. A shell may have gaps between its marks, so its centre is a mean and needn't be a level. Weight in a distant band can pull a mark far out, and the centre too.", "The shares of the highest filled and the lowest empty state are means over any states that are degenerate with them. Those within 0.3 eV can differ, since a flatter band nearby can outweigh that state.", "The empty d shells of Sr and Ca are projected on for the shares, and not for the counts.", "The d shells of Sr and Ca are wide enough to take in part of the neighbours' states, so their weight in the filled states can be too high.", "The remaining notes are on the crystal's structure and ground state.", "The gap of a halide in r²SCAN is typically 25 to 35% too narrow, by our tests."], "caution": "Some of these results are doubtful; see the notes after them.", "structure": {"cell": {"a": 6.228, "b": 6.412, "c": 10.812, "beta": 124.92}, "sites": [["K", "4e", 0.2662, 0.0507, 0.7499], ["Sr", "2a", 0, 0, 0], ["Ca", "2d", 0.5, 0, 0.5], ["F", "4e", 0.1547, 0.0434, 0.259], ["F", "4e", 0.2673, 0.6987, 0.0546], ["F", "4e", 0.3629, 0.2144, 0.058]], "relaxed_in": "r²SCAN", "starting_structure": "a calculated one from the Alexandria database"}, "values": {"filled_shells": {"K 3p": {"electrons_per_atom": 6.0, "centre_eV": -9.41, "lower_mark_eV": -9.5, "upper_mark_eV": -9.4}, "F 2p": {"electrons_per_atom": 5.8, "centre_eV": -0.5, "lower_mark_eV": -1.1, "upper_mark_eV": -0.1}}, "shares_within_0.3_eV_of_the_valence_band_top_percent": {"F 2p": 98, "the rest": 2}, "shares_within_0.3_eV_of_the_conduction_band_bottom_percent": {"F 2p": 1, "Sr 4d": 1, "the rest": 98}, "shares_of_the_highest_filled_state_percent": {"F 2p": 98, "the rest": 2}, "shares_of_the_lowest_empty_state_percent": {"Sr 4d": 1, "the rest": 99}}, "ground_state": {"method": "r²SCAN", "program": "our DFT code", "energy_above_hull_meV_per_atom": 35, "magnetic_order": "none"}, "notes_on_the_results": {"notes": ["The highest energy at which K 3p holds most of the states is −9.33 eV, and the next band begins 8.00 eV above that.", "The rest of the states lies in shells that aren't named, such as most elements' outer s, or in no orbital, as between the atoms. At the conduction-band bottom it is so large that the named shells are a poor description. Most metals' empty p shells aren't projected on, so their neighbours' counts and shares take in part of that weight."]}, "run_times": {"this_property": ["Our DFT code, r²SCAN single point with density of states, 2 runs (20 atoms, 48 k-points, 567-point k-mesh for the density of states): 46 to 51 s each on 16 vCPUs (Intel Xeon).", "Of these, the runs added for the analysis of the shells (methods run: r²SCAN) used 14 vCPU-minutes.", "Of these, the runs added for the analysis of the band edges (methods run: r²SCAN) used 12 vCPU-minutes.", "A calculation may also rest on runs that weren't added for it."]}}